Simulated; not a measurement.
{"series": "MoHCp(CO)3* + O* → MoH(CO)3* + cyclo[CH(O)CHCHCHCH]* (Cp is cyclopentadienyl, C5H5) on Mo(110)", "what_changes": "the layer that covers the face", "about": "These values are gathered from the members' own records, and the series may have further members that aren't given here. A pair of members is compared in the methods that have both. The methods disagree on it if two put it in opposite orders, each by more than any stated margin, and it's otherwise too close to tell if one is within that margin. Signs are counted likewise. A percentage is null where the mean size is within the margin. Agreement between methods doesn't show that they're right.", "quantities": [{"quantity": "the top above the reactants, in eV", "methods_and_checks": ["Plane-wave PAW DFT. rev-vdW-DF2 made the structures and vibrations, from starts that learned potentials proposed, and r²SCAN+rVV10, optB88-vdW and RPBE are single points on those structures. optB88-vdW is close kin to rev-vdW-DF2, so their agreement shows little. RPBE has no dispersion, so it binds large fragments too weakly, to the slab and to each other. A star marks what is adsorbed. Energies are electronic, with no zero-point energy unless they say so. PET-MAD ran with D3 dispersion. A covered cell keeps its whole layer, and no barrier to getting through that is counted. Against 15 barriers of small molecules on Ru, Rh, Ir and NiAl, derived from measurements (three are those of functionals that match molecular beams, one of them RPBE), the mean absolute error was 0.41 eV (46% of the mean size) in rev-vdW-DF2, 0.50 (55%) in r²SCAN+rVV10, 0.35 (39%) in optB88-vdW and 0.16 (18%) in RPBE. On average rev-vdW-DF2 put the 7 from the gas 0.56 eV (77%) too low, the 5 splittings on the surface 0.29 eV (31%) too low and the 3 recombinations 0.28 eV (22%) too high. In rev-vdW-DF2, 29 differences between them of over 0.2 eV (0.87 on average) were 58% off, and 86% had the right sign. So rev-vdW-DF2 missed our pass mark (0.2 eV and 25%, with differences under 50% off and 85% right in sign). RPBE met it. Trends between faces are barely tested. No measured case had a halogen, a precursor or a large ligand, or was on Mo or a silicide. That check is of clean faces. Among spectators only two values were checked, water's binding among O on Ru and CO's barrier to burning among O on Rh (with 0.44 of a layer, against the measured 0.5), and the mean absolute error was 0.18 eV (20% of the mean size) in rev-vdW-DF2, 0.33 (37%) in r²SCAN+rVV10, 0.18 (21%) in optB88-vdW and 0.27 (30%) in RPBE. These are too few for a pass."], "members": [{"member": "none", "note": "On the lowest proposed path DFT couldn't converge this step's saddle, so the barrier is only an estimate, which may be too high or too low.", "rev-vdW-DF2": 3.03, "r²SCAN+rVV10": 3.18, "optB88-vdW": 3.14, "RPBE": 3.66}, {"member": "O*, 20 in the cell, or 11.4 a nm²", "note": "On the lowest proposed path DFT couldn't converge this step's saddle, so the barrier is only an estimate, which may be too high or too low. Its own record lists doubts. ", "r²SCAN+rVV10": 3.9, "optB88-vdW": 3.41, "RPBE": 3.55}]}]}